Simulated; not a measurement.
{"step": "Ni(Me-amd)2* + H* → Ni(Me-amd)* + HMe-amd*", "abbreviations": {"HMe-amd": "N,N'-dimethylacetamidine, C4H10N2", "Me-amd": "N,N'-dimethylacetamidinate, C4H9N2"}, "face": "NiSi₂(111)", "about": "Part of a network of reactions for the thermal atomic layer deposition of NiSi2 on itself. The slab was cut from the crystal at rev-vdW-DF2's lattice (a = 5.437 Å), and is 10.9 Å thick, with its lowest 50% of atoms held and Si outermost. In rev-vdW-DF2 it had the lowest surface energy of 18 endings of 9 low-index faces that aren't polar, each in its smallest cell, at chemical potentials midway between those of the film's equilibria with its two neighbouring solids. In rev-vdW-DF2's tests of this slab with Cl, CO and an adatom, a finer k-mesh than the energies' moved an energy of adsorption by up to 0.02 eV (2.5%), a wider cell (where the site was the same) by 0.009 eV (1.1%), and more held layers by 0.01 eV (1.2%), where the percentages are of those energies' mean size.", "method": "Plane-wave PAW DFT in our DFT code. rev-vdW-DF2 made the structures and vibrations, from starts that learned potentials proposed, and r²SCAN+rVV10, optB88-vdW and RPBE are single points on those structures. optB88-vdW is close kin to rev-vdW-DF2, so their agreement shows little, and RPBE has no dispersion, so it binds large fragments too weakly. A star marks what is adsorbed. Each fragment is alone in its cell on a clean face, where a film that grows is crowded and rough. Energies are electronic, with no zero-point energy unless they say so. The slab is Ni48Si96, with its lowest 72 atoms held, in a cell of 1.54 nm² by 30 Å, with a dipole correction. Its k-mesh is 2×2 shifted for structures and 2×2 shifted for energies, which are extrapolated from a Gaussian smearing of 0.2 eV. Each energy had a search for lower electronic states. rev-vdW-DF2's also tested for a magnet, and the other methods have spin only where it found one. Wavenumbers are with the slab held still, so by the reduced mass the stretch of a bond to one of its atoms is too low, by up to about half where that atom is much the lighter. Reactants and products are each at their lowest found, and apart, from runs that aren't among those timed here. For a metal complex that any cycle doses, a whole silane, H2, O2, O3 and N2O, that is only among the forms in which it lands from the gas. Atoms count as bonded within 1.22 times the sum of their covalent radii plus 0.1 Å, and hollows of different stacking aren't told apart.", "search": "The learned potential PET-MAD began 64 scans, and refined the lowest. Another learned potential climbed from 32 copies of the lowest tops. DFT tried 3 of the lowest paths, and a lower one may exist. Moves between sites and conformers are taken to be faster than the step. One calculator jumped between all these structures, which is the likely cause of any warning on its trajectory's energy.", "known_errors": ["Against 15 barriers of small molecules on Ru, Rh, Ir and NiAl, derived from measurements (three are those of functionals that match molecular beams, one of them RPBE), the mean absolute error was 0.41 eV (46% of the mean size) in rev-vdW-DF2, 0.50 (55%) in r²SCAN+rVV10, 0.35 (39%) in optB88-vdW and 0.16 (18%) in RPBE. On average rev-vdW-DF2 put the 7 from the gas 0.56 eV (77%) too low, the 5 splittings on the surface 0.29 eV (31%) too low and the 3 recombinations 0.28 eV (22%) too high. In rev-vdW-DF2, 29 differences between them of over 0.2 eV (0.87 on average) were 58% off, and 86% had the right sign. So rev-vdW-DF2 missed our pass mark (0.2 eV and 25%, with differences under 50% off and 85% right in sign). RPBE met it. Trends between faces are barely tested. No measured case had a halogen, a precursor or a large ligand, or was on Mo or a silicide.", "In all 26 whole reactions that were checked against tabulated enthalpies (of metal halides, carbonyls and RuO₄), all four methods put the way from the gaseous precursor to the film too far uphill, by a mean 1.6 to 1.9 eV a molecule (47% to 57% of the mean size). Their spread doesn't show this error, and how it's shared among the steps is unknown.", "A random 162 steps were searched again on PET-MAD alone, about three times as hard and from another seed. In rev-vdW-DF2 its top was over 0.1 eV lower (about 14% of a typical barrier) in 24, and that much higher in 11. Only 10 of the lower ones were converged saddles that lead to the products, and those were at most 0.5 eV lower.", "As a test of the program alone, VASP made r²SCAN+rVV10 single points on the same structures for 1099 steps of smaller fragments without spin. Its barriers differed from our DFT code's by a mean 0.004 eV (0.6% of their mean size), and by at most 0.03."], "outcome": "The top is a saddle that was converged on DFT's forces, with a negative curvature along its mode. DFT relaxations from its two sides gave the structures before and after it. Those could stop at 0.05 eV/Å, so either may be a shelf and no true minimum. It's the highest point of a path of several stages, not all of which DFT followed.", "top_above_the_reactants_eV": {"rev-vdW-DF2": 1.29, "r²SCAN+rVV10": 1.46, "optB88-vdW": 1.34, "RPBE": 1.42, "range": "0.17 eV, 12% of their mean size (0.17 eV without RPBE)"}, "reaction_energy_eV": {"rev-vdW-DF2": -0.73, "r²SCAN+rVV10": -0.67, "optB88-vdW": -0.56, "RPBE": -1.11, "range": "0.55 eV, 72% of their mean size (0.17 eV without RPBE)", "signs": "agree"}, "rates": {"about": "By transition-state theory, at kT/h over the highest in free energy of the top and the two sides, with no tunnelling, diffusion or count of equivalent paths. Where two fragments meet, a constant is per site, and is to be multiplied by both coverages. The adsorbate's atoms vibrate harmonically on a rigid slab, with imaginary modes and those under 50 cm⁻¹ raised to that, which understates the entropy of what is loosely bound.", "°C": [200, 300, 400], "forward": {"rev-vdW-DF2_zero_point_change_to_the_top_eV": -0.07, "rev-vdW-DF2_prefactor_over_the_top_at_300_°C_per_s": "8.6e+12", "log10_rate_constant_per_s": {"rev-vdW-DF2": [-0.1, 2.2, 3.8], "r²SCAN+rVV10": [-1.9, 0.7, 2.5], "optB88-vdW": [-0.7, 1.7, 3.4], "RPBE": [-1.5, 1.1, 2.8], "range": [1.8, 1.5, 1.3], "range_without_RPBE": [1.8, 1.5, 1.3]}}, "backward": {"rev-vdW-DF2_zero_point_change_to_the_top_eV": -0.23, "rev-vdW-DF2_prefactor_over_the_top_at_300_°C_per_s": "1.8e+12", "log10_rate_constant_per_s": {"rev-vdW-DF2": [-6.9, -3.5, -1.1], "r²SCAN+rVV10": [-8.0, -4.4, -1.9], "optB88-vdW": [-5.6, -2.5, -0.2], "RPBE": [-12.3, -7.9, -4.9], "range": [6.7, 5.4, 4.7], "range_without_RPBE": [2.4, 1.9, 1.7]}}}, "in_rev-vdW-DF2": {"apart": {"Ni(Me-amd)2*": "Ni to 1 Ni and 2 Si; N to 1 Si (×2)", "H*": "H to 1 Si", "Ni(Me-amd)*": "Ni to 3 Ni and 4 Si; N to 1 Si", "HMe-amd*": "N to 1 Si"}, "along_the_path": {"before": {"eV_against_the_top_on_the_structures_mesh": -0.84, "parting_Ni1–N27_Å": 1.91, "forming_N27–H32_Å": 2.95, "bonded": "Ni to 1 Ni and 1 Si; N to 1 Si (×2); H to 1 Si"}, "top": {"eV_against_the_top_on_the_structures_mesh": 0.0, "parting_Ni1–N27_Å": 1.93, "forming_N27–H32_Å": 1.51, "bonded": "Ni to 1 Ni and 1 Si; N to 1 Si (×2); H to 1 Si"}, "after": {"eV_against_the_top_on_the_structures_mesh": -0.67, "parting_Ni1–N27_Å": 1.93, "forming_N27–H32_Å": 1.04, "bonded": "Ni to 1 Ni and 1 Si; N to 1 Si (×2)"}}, "at_the_top": {"bonds_to_the_slab_Å": {"Ni1–Si(s)": [2.18], "Ni1–Ni(s)": [2.62], "N12–Si(s)": [1.83], "N21–Si(s)": [1.86], "H32–Si(s)": [1.66]}, "own_bonds_Å": {"Ni1–N6": 1.91, "C2–N6": 1.47, "N6–C7": 1.31, "C7–C8": 1.5, "C7–N12": 1.38, "N12–C13": 1.47, "C17–N21": 1.47, "Ni1–C22": 2.32, "N21–C22": 1.37, "C22–C23": 1.51, "Ni1–N27": 1.93, "C22–N27": 1.36, "N27–C28": 1.47}, "bader_charge_e": -1.38, "bader_charges_e": {"Ni1": 0.26, "C2": 0.32, "N6": -1.13, "C7": 0.99, "C8": 0.01, "N12": -1.39, "C13": 0.32, "C17": 0.31, "N21": -1.35, "C22": 0.84, "C23": 0.03, "N27": -1.04, "C28": 0.31}, "work_function_eV": {"clean": 4.74, "with_it": 3.23}, "d_band_centre_of_the_bonded_atoms_when_clean_eV": -2.66, "largest_move_of_a_slab_atom_Å": 0.17, "wavenumbers_cm-1": "957i 41 51 61 70 81 83 101 109 111 141 168 175 177 187 204 213 214 239 243 256 269 274 279 302 339 379 403 411 419 492 497 517 549 590 642 770 808 848 934 966 989 989 1018 1021 1069 1072 1084 1091 1100 1102 1115 1122 1135 1143 1162 1302 1304 1343 1352 1361 1378 1403 1406 1411 1415 1418 1421 1424 1432 1434 1435 1444 1449 1451 1457 1468 1547 2894 2900 2904 2909 2925 2936 2954 2963 2971 2977 2984 2999 3013 3015 3017 3025 3062 3067", "structure_Å": "Ni1 0.00 0.00 1.70; C2 -2.48 -0.07 3.12; H3 -2.27 -1.09 2.79; H4 -3.52 0.16 2.82; H5 -2.41 -0.02 4.22; N6 -1.51 0.84 2.50; C7 -1.69 2.13 2.63; C8 -2.82 2.69 3.45; H9 -2.89 3.78 3.36; H10 -2.71 2.43 4.52; H11 -3.77 2.27 3.10; N12 -0.84 2.99 1.96; C13 -0.55 4.27 2.62; H14 -0.40 4.10 3.70; H15 0.38 4.67 2.20; H16 -1.34 5.03 2.48; C17 3.36 2.02 2.69; H18 4.07 1.66 3.45; H19 3.92 2.58 1.93; H20 2.65 2.71 3.16; N21 2.68 0.90 2.03; C22 2.02 0.01 2.84; C23 2.10 0.20 4.33; H24 3.11 -0.07 4.70; H25 1.37 -0.43 4.85; H26 1.92 1.24 4.62; N27 1.47 -1.10 2.29; C28 1.00 -2.18 3.17; H29 1.83 -2.60 3.77; H30 0.18 -1.87 3.84; H31 0.61 -2.98 2.51; H32 2.25 -1.98 1.35; Ni(s) 0.36 0.93 -0.72; Si(s) -0.80 -1.04 -0.04; Si(s) -0.73 2.85 0.14; Si(s) 2.56 0.91 0.17; Si(s) 2.55 -2.87 -0.01"}}, "notes": ["Whatever has over nine atoms other than H is in a wider cell than the rest. Each energy is taken against its own cell's clean slab."], "run_times": ["a search for a fragment's poses with the learned potential PET-MAD (175 atoms): 3,430 s on 16 vCPUs (AMD EPYC).", "a search for a step's saddles with the learned potential PET-MAD (176 atoms): 10,061 s on 16 vCPUs (AMD EPYC).", "rev-vdW-DF2 search for a saddle and its ends in our DFT code, with the learned potential PET-MAD choosing the steps, 2 runs (176 atoms): 3,938 to 14,729 s each on 16 vCPUs (Intel Xeon).", "rev-vdW-DF2 relaxation of a slab in our DFT code (144 atoms): 56 s on 16 vCPUs (AMD EPYC).", "rev-vdW-DF2 single point on a slab in our DFT code, with a search for lower electronic states, 3 runs (144 to 176 atoms): 43 to 1,591 s each on 16 vCPUs (AMD EPYC, Intel Xeon).", "r²SCAN+rVV10 single point on a slab in our DFT code, with a search for lower electronic states, 2 runs (144 to 176 atoms): 229 to 279 s each on 16 vCPUs (AMD EPYC).", "optB88-vdW single point on a slab in our DFT code, with a search for lower electronic states, 2 runs (144 to 176 atoms): 49 to 93 s each on 16 vCPUs (AMD EPYC).", "RPBE single point on a slab in our DFT code, with a search for lower electronic states, 2 runs (144 to 176 atoms): 35 to 52 s each on 16 vCPUs (AMD EPYC).", "searches for saddles and their ends with a learned potential, and not DFT (176 atoms): 38 s on one shared H100.", "rev-vdW-DF2 force constants of an adsorbate by finite differences in our DFT code, 6 runs (176 atoms): 1,141 to 3,969 s each on 16 vCPUs (AMD EPYC, Intel Xeon)."]}